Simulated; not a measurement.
{"film": "amorphous In–Ga–Zn oxide (In:Ga:Zn = 4:2:3)", "defect": "one added H", "method": "Plane-wave PAW DFT in VASP 6.6.1, with the potentials In_d, Ga_d_GW, Zn, O and H, at 450 eV, in a periodic amorphous cell of about 72 metal atoms, made self-consistent at the one k-point (¼, ¼, ¼). Each run begins with a rough one in PBEsol, which in a charged cell gives a BRMIX warning, as it starts from neutral atoms. Every run is a single point at a structure that r²SCAN relaxed in our DFT code, in a cell that a learned potential had quenched. A defect's structure is a minimum from a search about one site. It needn't be the lowest there, nor its charge the stable one. The cell has one defect for about 100 O, and a uniform background cancels any charge. Its O are matched to the perfect film's by the least movement, which also names any vacant site, and a distance from the defect is from the nearest of that site and its H. The O K edge is the absorption of X-rays by one O's 1s electron, in the dipole approximation, as the mean of three polarisations. The cell is made self-consistent, without spin, with a whole 1s electron or half of one taken from that O and from the cell, in the meta-GGA r²SCAN or LAK. With that density held, the empty levels are found at four special k-points. A line's energy is its level, plus the cost in total energy of the whole hole in the same functional, plus one constant for each method, which puts crystalline ZnO's highest peak at 537.6 eV, the median of seven published spectra, which span 1.1 eV. Lines are Gaussians, 1 eV wide at half height, and there are no vibrations or excitations of a second electron. Everything is for 528 to 548 eV. The edge is where the cross-section first reaches 0.25 Mb, the mean energy is weighted by it, and a peak is a maximum that stands out by 3% of the highest. An initial-state shift is the depth of r²SCAN's 1s level with no hole, less the mean in the perfect cell. For that, the levels of the half of the atoms that lie furthest from the defect are aligned with the perfect cell's. The O is the hydroxyl's, or at a vacancy the one within 4 Å whose level the vacancy changes most, up or down. It's compared with the O at the same site of the perfect film. A film's spectrum would be the mean over all its O. The initial-state shifts aren't corrected for the charged defect's periodic images or background. In, Ga and Zn count as bonded to O within 2.65, 2.35 and 2.5 Å, and to H within 2.45, 2.2 and 2.25, and H to O within 1.3.", "film's_making": "The film is modelled by 6 cubic, periodic and stoichiometric cells of 168 atoms, with no surface and no hydrogen of their own. A learned potential cooled each from a melt, at 10 K/ps from 1,900 to 700 K, at no pressure. 2 more of this film's cells were dropped for beginning to crystallise. r²SCAN relaxed the cells to zero pressure, though a cube keeps a shear stress of about 1 GPa, and aged them: it put a vacancy (neutral, and +2) or a proton at each O, or a hydride beside each metal atom, relaxed, undid that and relaxed again, and kept any form that was over 0.04 eV lower with no O–O or metal–metal bond. A wider search can still find lower ones. A sputtered or ALD film isn't made so, and its structure may differ.", "known_errors": "At three sites in r²SCAN with a whole hole, a 3×3×3 mesh in place of the four k-points changed the cross-section by 1% on average, and moved the edge and peaks by at most 0.1 eV, though a faint peak can come or go. No larger cell was tried, and no second code has repeated a spectrum.", "lab_check": "Six measured peaks of crystalline β-Ga₂O₃, In₂O₃ and Mg(OH)₂ were compared with our nearest ones. On the scale that we had fixed beforehand, from the highest peaks of ZnO and MgO, r²SCAN's with a whole hole were 1.0 eV off on average, or 30% of the peaks' spacing, which misses our bar of 15%. That matched different peaks of MgO, so after seeing the spectra we set the scale here on ZnO alone. On it the miss is 0.5 eV (15%) with a whole hole in either functional, which is no fresh test. Half a hole does as well on the oxides, but gives no separate first peak in the hydroxide. The heights weren't checked, and we found no measured spectrum of a film like these or of a defect.", "series": "O K edges: added H atoms in amorphous In–Ga–Zn oxide (In:Ga:Zn = 4:2:3)", "cell": {"name": "cell 5, site 95", "atoms_with_no_defect": "In32 Ga16 Zn24 O96", "side_Å": 12.91, "film's_density_g/cm³": 6.04}, "charge": "+1", "hydrogen_is": "a hydroxyl", "atoms_within_4_Å_of_the_defect_or_described_below,_by_their_numbers_in_this_cell,_xyz_in_Å": "H 168: 0.00 0.00 0.00; O 115: -0.45 0.57 0.70; O 118: 0.67 -0.63 -1.32; Ga 37: -1.67 -0.88 1.64; In 25: 1.30 1.54 1.56; O 88: 2.46 -0.13 0.76; In 10: -0.74 2.24 -1.15; O 108: -1.91 -1.81 -0.03; Ga 34: 2.47 -0.57 -1.05; In 20: -0.35 -2.45 -1.27; O 81: -0.13 -1.90 2.25; Zn 50: -2.81 -0.50 -1.27; O 157: 0.63 3.13 0.12; Zn 60: 0.09 -0.21 -3.25; O 113: -1.53 -1.21 -2.64; O 155: -2.57 1.40 -1.53; O 97: -3.24 0.29 1.05; O 95: 0.24 1.75 -3.01; O 130: 1.15 0.58 3.57; O 78: 3.16 0.93 -1.88; O 141: -1.77 0.09 3.37; O 90: 0.92 -3.81 -0.20; Ga 42: 0.85 -1.25 3.64", "O": "atom 115", "is": "a hydroxyl's O", "neighbours_(and_how_many_O_each_metal_has)": "Ga at 2.11 Å (6 O), In at 2.18 Å (6 O), In at 2.51 Å (6 O); H at 1.008 Å", "from_the_defect_Å": 1.01, "in_the_perfect_film": "Ga at 1.88 Å (5 O), In at 2.08 Å (6 O), In at 2.22 Å (6 O)", "moved_from_there_Å": 0.3, "initial-state_shift_in_r²SCAN_eV": 0.55, "of_which_the_change_from_the_perfect_film_eV": 1.05, "absorption_in_the_perfect_film": {"cross-section_in_Mb_at_every_0.5_eV_from_528_eV": {"r²SCAN, whole hole": "0.00 0.00 0.00 0.00 0.01 0.04 0.10 0.23 0.46 0.68 0.78 0.81 0.76 0.66 0.59 0.56 0.54 0.53 0.59 0.77 0.97 1.08 1.08 0.92 0.67 0.51 0.42 0.37 0.38 0.41 0.41 0.38 0.35 0.32 0.27 0.24 0.23 0.23 0.26 0.29 0.29", "r²SCAN, half a hole": "0.00 0.00 0.00 0.01 0.03 0.08 0.16 0.29 0.46 0.64 0.81 0.87 0.76 0.68 0.65 0.61 0.55 0.52 0.62 0.81 1.03 1.24 1.39 1.24 0.91 0.69 0.56 0.54 0.56 0.57 0.53 0.47 0.43 0.37 0.31 0.28 0.27 0.29 0.32 0.31 0.30", "LAK, whole hole": "0.00 0.00 0.00 0.00 0.01 0.04 0.10 0.23 0.46 0.67 0.77 0.79 0.74 0.65 0.59 0.55 0.52 0.51 0.57 0.75 0.94 1.04 1.03 0.89 0.65 0.50 0.42 0.37 0.38 0.41 0.42 0.39 0.35 0.31 0.26 0.24 0.23 0.22 0.26 0.28 0.27"}, "peaks_in_eV_(and_Mb)": {"r²SCAN, whole hole": "533.5 (0.81), 538.7 (1.10), 542.8 (0.42)", "r²SCAN, half a hole": "533.4 (0.87), 539.0 (1.39)", "LAK, whole hole": "533.4 (0.79), 538.7 (1.05), 542.8 (0.42)"}, "edge_eV": {"r²SCAN, whole hole": 531.55, "r²SCAN, half a hole": 531.37, "LAK, whole hole": 531.55}, "mean_energy_eV": {"r²SCAN, whole hole": 538.34, "r²SCAN, half a hole": 538.59, "LAK, whole hole": 538.33}}, "absorption_with_the_defect": {"cross-section_in_Mb_at_every_0.5_eV_from_528_eV": {"r²SCAN, whole hole": "0.00 0.00 0.00 0.00 0.00 0.00 0.00 0.02 0.05 0.12 0.26 0.47 0.62 0.65 0.65 0.65 0.61 0.65 0.78 0.88 0.92 0.92 1.12 1.45 1.53 1.28 0.94 0.67 0.52 0.43 0.37 0.36 0.37 0.34 0.30 0.25 0.23 0.24 0.25 0.26 0.28", "r²SCAN, half a hole": "0.00 0.00 0.00 0.00 0.00 0.00 0.01 0.04 0.08 0.17 0.30 0.46 0.61 0.69 0.68 0.62 0.59 0.60 0.61 0.62 0.60 0.63 0.82 1.18 1.55 1.69 1.55 1.29 1.04 0.81 0.67 0.63 0.56 0.47 0.38 0.31 0.30 0.31 0.31 0.31 0.35", "LAK, whole hole": "0.00 0.00 0.00 0.00 0.00 0.00 0.00 0.01 0.04 0.11 0.22 0.42 0.60 0.65 0.64 0.65 0.63 0.66 0.79 0.88 0.93 0.93 1.06 1.36 1.46 1.26 0.94 0.69 0.52 0.44 0.37 0.35 0.37 0.35 0.31 0.26 0.23 0.24 0.25 0.26 0.27"}, "peaks_in_eV_(and_Mb)": {"r²SCAN, whole hole": "535.2 (0.66), 539.8 (1.54)", "r²SCAN, half a hole": "534.7 (0.70), 540.5 (1.69)", "LAK, whole hole": "539.9 (1.47)"}, "edge_eV": {"r²SCAN, whole hole": 532.97, "r²SCAN, half a hole": 532.84, "LAK, whole hole": 533.08}, "mean_energy_eV": {"r²SCAN, whole hole": 539.31, "r²SCAN, half a hole": 539.9, "LAK, whole hole": 539.35}}, "change_from_the_perfect_film_eV": {"edge": {"r²SCAN, whole hole": 1.42, "r²SCAN, half a hole": 1.47, "LAK, whole hole": 1.53}, "mean energy": {"r²SCAN, whole hole": 0.97, "r²SCAN, half a hole": 1.32, "LAK, whole hole": 1.02}}, "run_times": ["r²SCAN ground state, with core levels and field gradients, in VASP, 2 runs (168 to 169 atoms): 657 to 688 s each on 16 vCPUs (AMD EPYC, Intel Xeon).", "r²SCAN single point with a core hole, and its absorption at that density, in VASP, 2 runs (168 to 169 atoms): 2,234 to 2,310 s each on 16 vCPUs (AMD EPYC, Intel Xeon).", "r²SCAN single point with half a core hole, and its absorption at that density, in VASP, 2 runs (168 to 169 atoms): 1,602 to 2,216 s each on 16 vCPUs (AMD EPYC, Intel Xeon).", "LAK single point with a core hole, and its absorption at that density, in VASP, 2 runs (168 to 169 atoms): 2,457 to 2,468 s each on 16 vCPUs (AMD EPYC).", "LAK ground state, with core levels and field gradients, in VASP, 2 runs (168 to 169 atoms): 897 to 1,022 s each on 16 vCPUs (AMD EPYC)."]}